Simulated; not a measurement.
{"formula": "GdCo9Si2", "space_group": "I4_1/amd", "property": "relaxed structure and formation energy", "method": {"name": "r²SCAN", "program": "dft", "known_error": "On magnetic metals in our tests, it missed measured formation enthalpies by 0.08 eV per atom and volumes by 2% on average. Its competing phases and elements may have used any of our builds. Put on one zero, their energies agreed within 0.13 meV per atom in nine of ten, but about one magnetic run in fifty ended in another state."}, "notes": ["A learned potential took the relaxation's first steps, and DFT finished it. No distortion of lower symmetry was looked for, except any that an order of spins or orbitals brings, so the crystal may be unstable against one.", "The hull is built from a list of measured and predicted phases of these elements, in the same method. Most of those were relaxed by a learned potential and then loosely by DFT, which in a few left the potential's cell as it was.", "In our tests the cohesive energies of 22 transition metals missed by 0.4 eV per atom on average, and a compound carries its elements' errors in proportion.", "The states at the Fermi level are averaged over about 0.1 eV.", "A label such as Co1 counts that element's sites, in the structure's order.", "Our list of phases has no other structure of this formula, so none was compared.", "r²SCAN puts the magnetic metals Cr, Fe and Co too low in energy beside many of their compounds, so one that has been made can seem unstable, most of all where that element is among its competing phases. In our tests, the formation energies of CoSb, Co₂P, Zr₂Co, HfCo₂, FeGe, FeSi and Cr₃Si lay about 0.1 to 0.2 eV per atom above measured ones, but those of Pt's alloys with Cr or Fe (CrPt₃, FePt, FePt₃ and Fe₃Pt) lay about as far below.", "r²SCAN can give a metal moments that are too large, or that the real one lacks, and can choose the wrong order."], "values": {"formation_energy_eV_per_atom": -0.212, "energy_above_hull_meV_per_atom": 91, "cohesive_energy_eV_per_atom": 4.87, "band_gap_eV": 0.0, "states_at_fermi_level_per_eV_per_atom": 0.71, "unenhanced_sommerfeld_coefficient_mJ_per_K2_per_mol_of_atoms": 1.67, "density_g_per_cm3": 8.39, "volume_Å3_per_atom": 12.27, "magnetic_order": "ferrimagnetic", "kind_of_order_is_decided_in_this_method": true, "net_moment_μB_per_formula_unit": 5.46, "dimensions_of_bonding": 3, "is_polar": false, "nearest_neighbours_Å": {"Co–Co": 2.33, "Co–Si": 2.35, "Gd–Co": 3.05}, "neighbours": {"Gd": "18 Co (8 at 3.05, 8 at 3.08 and 2 at 3.24 Å) and 4 Si at 3.40 Å", "Co1": "4 Si at 2.52 Å, 8 Co at 2.59 Å and 2 Gd at 3.24 Å", "Co2": "8 Co at 2.33 to 2.65 Å, 2 Si at 2.35 and 2.36 Å and 2 Gd at 3.05 and 3.08 Å", "Si": "10 Co (4 at 2.35, 4 at 2.36 and 2 at 2.52 Å) and 2 Gd at 3.40 Å"}, "shortest_distances_of_other_pairs_Å": {"Si–Si": 3.74}, "lowest_mixture_of_other_formulas": [{"formula": "Co", "share_of_atoms": 0.583}, {"formula": "GdCo2Si2", "space_group": "I4/mmm", "share_of_atoms": 0.417, "formation_energy_eV_per_atom": -0.726, "structure_is_from": "the Materials Project"}], "energy_above_that_mixture_meV_per_atom": 91}, "measured": ["Measured: saturation moment per atom 0.15 μB."], "structure": {"origin_choice": 2, "cell": {"a": 9.539, "c": 6.472}, "sites": [["Gd", "4a", 0, 0.75, 0.125], ["Co", "4b", 0, 0.25, 0.375], ["Co", "32i", 0.1221, 0.0415, 0.1914], ["Si", "8d", 0, 0, 0.5]], "relaxed_in": "r²SCAN", "before_relaxation": {"source": "a calculated one from the Open Quantum Materials Database", "space_group": "I4_1/amd", "origin_choice": 2, "cell": {"a": 9.636, "c": 6.262}, "sites": [["Gd", "4a", 0, 0.75, 0.125], ["Co", "4b", 0, 0.25, 0.375], ["Co", "32i", 0.1235, 0.0442, 0.1837], ["Si", "8d", 0, 0, 0.5]]}}, "notes_on_the_results": {"notes": ["The formation energy is relative to ferromagnetic hcp Gd, ferromagnetic fcc Co (lower in r²SCAN than its usual form) and diamond Si.", "The relaxed crystal is itself among the listed phases, one from OQMD."]}, "run_times": {"relaxation_and_ground_state": ["The learned potential PET-OMat, first guess at the structure, which DFT may not use (24 atoms): 13 s on 4 vCPUs (AMD EPYC).", "r²SCAN single point (24 atoms, 32 k-points, spin-polarised): 29 s on 4 vCPUs (Intel Xeon).", "r²SCAN single point, 82 runs (spin-polarised): from 12 s to 5.5 min (both of those: 24 atoms, 108 k-points, light settings) on 16 vCPUs, summing to 73 min.", "r²SCAN relaxation, 4 runs (24 atoms, 160 k-points, spin-polarised): from 35 s (5 steps) to 2.1 min (8 steps) on 16 vCPUs, summing to 5.9 min.", "r²SCAN single point, with its SCF unconverged (24 atoms, 108 k-points, spin-polarised, light settings): 8.2 min on 16 vCPUs (AMD EPYC).", "r²SCAN single point (24 atoms, 108 k-points, spin-polarised, light settings): 9.0 min on 32 vCPUs (AMD EPYC).", "r²SCAN single point with band energies (24 atoms, 320 k-points, bands at 89 k-points, spin-polarised): 59 s on 16 vCPUs (AMD EPYC).", "Together these used 28 vCPU-hours."]}}